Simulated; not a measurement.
{"material": "amorphous SiO₂/largely crystalline HfO₂ with an oxide layer of 50% Dy and 50% Gd, at 3.6×10¹⁴ cations/cm²", "family": "thinner and thicker dipole layers between amorphous silica and largely crystalline hafnia", "design": {"dopant": "Dy", "codopant": "Gd", "share": 50, "cations": 4}, "added_cations_1e14_per_cm2": {"Dy": 1.81, "Gd": 1.81}, "method": "Learned potentials made this structure. NEP89 quenched the two films, and PET-MAD relaxed them, and then, with every mass set to 25 u, melted the middle of the stack at 5000 K, held it at 3200 K for 4.5 ps, cooled it to 1400 K in 9 ps and then to 100 K, and relaxed it. r²SCAN in VASP at 420 eV (PAW, Γ point, dipole correction) then relaxed it for up to 12 steps, towards 0.12 eV/Å. Atoms tagged 0 stayed where the potentials put them, and those tagged 2 moved as one body. A threshold shift is the vacuum step of a blank, which is the same stack with a layer of HfO₂, less this stack's. The learned potential is poor for open 4f shells, so it melted Y in place of Dy, and only the DFT relaxation tells the two apart. There Dy is trivalent, with its 4f electrons held in the core, so their levels are left out of the gap. The learned potential is poor for open 4f shells, so it melted Y in place of Gd, and only the DFT relaxation tells the two apart. There Gd is trivalent, with its 4f electrons held in the core, so their levels are left out of the gap. Our DFT code has no PAW file of Eu, Gd or Yb with 4f in the core, so VASP calculated these cells. The undoped ones are our DFT code's. The blank's layer has as many cations as this one. What HSE06 adds to the blank is taken from a blank with eight. No cell was tested for whether bonds still join the silica to the hafnia.", "check_against_measurements": "At this dose the method failed its check. With La, Al and Y, mean shifts from the blank were 0.165 V off, where predicting no shift gives 0.166, though the three came out in the measured order. From the stack with no layer, which wasn't the check's zero, they were 0.05 V off. The measured values were interpolated or scaled from other doses, and the other elements and quantities are unchecked at this one. Measured with Dy alone, in other stacks: about −0.25 V from a 1 nm cap, of which an unknown share reached the interface (Van Elshocht et al., Journal of Vacuum Science and Technology B 27, 209, 2009). Measured with Gd alone, in other stacks: about −0.35 V from a cap of unknown dose, though +0.11 V without the gate's silicon overlayer (Caraveo-Frescas et al., Applied Physics Letters, 2012).", "limits": "There is no silicon channel, gate metal or fixed charge, and the layer was put at the interface by hand. The potentials have no explicit long-range electrostatics. PET-MAD's energies favour large dipoles more than r²SCAN's do, so it probably exaggerates differences between layers. The slab's free faces can set its gap. The melt's height is fixed by an assumed volume for each oxide, which the added thickness mostly repeats.", "note": "This is one small glass. Its step scatters from glass to glass by 0.6 to 1.2 V, depending on the layer, so only the mean of many is a prediction. A state's shares are of its weight inside VASP's PAW spheres, and another division would give other shares.", "caution": "Some of these results are doubtful; see the notes after them.", "zero_of_the_shifts": "The blank only adds HfO₂ to HfO₂, which should shift nothing, yet its vacuum step lies 0.21 ± 0.05 V from that of the stack with no layer, for an unknown cause. So the zero of these shifts is unsure by about that much, and those from the blank were mostly more negative than the measured ones.", "threshold_shift_of_all_cells_V": {"mean": -0.305, "standard_error": 0.072, "cells": 127, "mean_from_the_stack_with_no_layer": -0.09}, "r2SCAN": {"vacuum_step_hafnia_less_silica_eV": -0.581, "slab_gap_eV": 4.124, "highest_filled_state_shares": {"O": 0.89, "Si": 0.0, "Hf": 0.07, "Dy": 0.01, "Gd": 0.03}, "lowest_empty_state_shares": {"O": 0.45, "Si": 0.4, "Hf": 0.03, "Dy": 0.01, "Gd": 0.12}, "threshold_shift_V": -0.8, "largest_force_left_eV_per_angstrom": 0.096, "dopants": {"Dy": {"effective_coordination_number": 5.87, "oxygen_bond_angstrom": 2.273, "share_of_its_oxygens_on_Si": 0.18, "share_of_its_oxygens_on_Hf": 0.82}, "Gd": {"effective_coordination_number": 5.05, "oxygen_bond_angstrom": 2.277, "share_of_its_oxygens_on_Si": 0.44, "share_of_its_oxygens_on_Hf": 0.78}}, "Si_O_Si_bridges": 44, "oxygens_on_one_Si": 8, "O_O_bonds": 0}, "structure_from_the_learned_potentials": {"cell_angstrom": [10.5, 10.5, 28.0], "elements": "O O Si O O O O O O O Si O O O Si Si O O Si Si O O Si Si O O Si O Si Si O Si Si Si Si Si O Si Si O Si O Si O O O O O Si O O O O O O Si O O O O O O O Si O O Si O O O O O Hf O O Hf O O O O O Hf Hf Hf O Hf O O O O Hf O O O Hf O O Hf Hf O O O O O O O Hf O O O Hf Hf Hf O O O O O O O O Hf O O O Hf Hf Hf O Hf O Hf O O Hf O O O O Hf Hf Hf O O O O O Dy O O Gd Dy O Gd", "tags": "0101110100101101000010010111110001110000000001010000111101111101111110002112122122111122222122111122112112122111211221212211211212222112112212211111111111", "positions_angstrom": [[8.918, 8.432, 8.358], [3.967, 1.362, 11.965], [9.775, 1.052, 7.124], [8.164, 10.097, 10.204], [9.452, 7.587, 10.736], [5.78, 0.004, 10.918], [4.837, 8.443, 7.956], [9.954, 6.592, 13.134], [6.283, 1.078, 8.572], [0.777, 1.049, 6.537], [6.312, 6.204, 14.007], [5.702, 6.305, 5.528], [0.334, 9.758, 10.131], [4.996, 6.658, 9.983], [7.134, 6.383, 6.4], [0.15, 7.577, 14.357], [3.78, 4.45, 5.273], [2.109, 9.531, 5.412], [1.842, 8.138, 6.253], [5.511, 2.351, 7.926], [6.492, 7.756, 13.939], [2.535, 3.349, 7.226], [4.111, 5.93, 5.923], [7.86, 3.923, 10.362], [6.579, 3.515, 7.703], [0.019, 1.762, 11.092], [0.583, 0.902, 9.842], [3.688, 5.023, 11.48], [9.891, 6.22, 11.527], [9.364, 8.99, 9.846], [4.159, 5.885, 7.547], [8.142, 3.76, 7.425], [2.794, 3.078, 8.795], [0.762, 2.191, 12.472], [2.146, 4.642, 11.181], [2.231, 9.963, 13.402], [8.94, 2.442, 6.825], [2.239, 0.499, 6.11], [9.228, 8.556, 6.767], [8.087, 7.658, 5.998], [5.133, 6.892, 8.39], [8.111, 5.044, 6.4], [3.501, 2.99, 5.962], [4.367, 2.756, 8.995], [4.866, 2.257, 6.452], [3.297, 0.033, 14.45], [2.849, 6.98, 5.604], [6.33, 4.469, 10.426], [3.508, 9.333, 8.285], [3.264, 0.193, 7.391], [6.653, 6.576, 7.942], [2.259, 8.384, 7.822], [7.651, 5.291, 14.431], [1.138, 8.768, 13.813], [1.826, 3.393, 12.177], [4.127, 10.441, 11.204], [0.204, 7.961, 6.31], [2.156, 4.278, 9.608], [7.61, 2.226, 10.683], [5.852, 5.822, 12.502], [3.181, 9.442, 12.145], [1.302, 0.779, 13.029], [8.663, 4.085, 8.936], [6.963, 0.728, 10.065], [3.56, 9.918, 9.769], [10.116, 2.852, 13.4], [5.211, 5.476, 11.101], [1.923, 1.703, 9.327], [10.17, 0.207, 17.237], [9.102, 10.183, 6.515], [2.8, 1.732, 5.179], [9.939, 0.973, 8.744], [10.334, 8.041, 22.394], [6.745, 7.725, 16.933], [8.84, 2.711, 18.418], [6.833, 2.793, 22.396], [1.625, 9.998, 19.192], [1.586, 4.086, 22.768], [3.333, 1.318, 21.007], [8.589, 5.154, 19.164], [10.332, 9.292, 20.81], [3.333, 2.792, 22.394], [4.726, 1.358, 13.869], [10.241, 9.39, 18.665], [3.382, 5.033, 17.122], [1.649, 6.29, 17.111], [8.584, 1.647, 22.821], [3.333, 6.569, 21.009], [6.834, 6.568, 21.008], [8.582, 9.336, 22.768], [8.584, 5.456, 21.296], [9.352, 7.903, 15.276], [10.334, 6.57, 21.005], [1.582, 1.645, 22.819], [5.092, 1.185, 17.423], [10.341, 4.897, 16.918], [5.139, 5.224, 19.122], [10.432, 3.851, 18.707], [3.334, 8.042, 22.396], [5.083, 1.646, 22.82], [8.561, 8.058, 18.846], [8.381, 2.974, 15.413], [10.333, 1.319, 21.008], [8.671, 0.406, 15.056], [1.011, 6.4, 15.124], [5.084, 6.896, 22.82], [6.387, 3.735, 15.484], [6.832, 9.291, 20.812], [10.332, 4.043, 20.814], [6.743, 2.484, 17.174], [5.07, 6.436, 17.423], [8.542, 1.228, 16.925], [6.835, 8.041, 22.395], [4.722, 2.346, 15.69], [8.84, 4.913, 11.323], [5.079, 4.087, 22.769], [8.58, 4.088, 22.77], [1.568, 5.346, 19.088], [6.834, 1.319, 21.009], [5.153, 10.459, 19.181], [8.586, 6.895, 22.821], [5.083, 0.206, 21.296], [6.811, 10.433, 17.051], [1.593, 2.791, 18.499], [3.333, 4.042, 20.81], [3.236, 3.863, 18.737], [6.952, 3.813, 18.728], [1.582, 0.206, 21.293], [3.606, 10.46, 17.146], [5.083, 5.456, 21.296], [5.083, 9.336, 22.769], [8.582, 0.207, 21.295], [6.833, 4.041, 20.812], [3.2, 7.581, 17.313], [3.434, 9.215, 18.612], [1.581, 9.336, 22.766], [8.451, 0.042, 19.164], [6.82, 5.068, 17.181], [3.334, 9.29, 20.811], [10.334, 2.792, 22.396], [6.845, 9.084, 18.692], [1.582, 5.456, 21.296], [1.582, 6.896, 22.821], [4.846, 2.669, 18.749], [5.306, 5.612, 15.185], [6.23, 2.893, 13.648], [5.132, 7.919, 18.858], [8.699, 6.599, 17.353], [6.287, 0.233, 13.887], [0.935, 5.736, 11.258], [8.056, 1.689, 13.52], [7.357, 9.15, 15.172], [0.361, 7.649, 17.743], [9.715, 4.609, 14.689]]}, "structure_after_r2SCAN": {"cell_angstrom": [10.5, 10.5, 28.0], "elements": "O O Si O O O O O O O Si O O O Si Si O O Si Si O O Si Si O O Si O Si Si O Si Si Si Si Si O Si Si O Si O Si O O O O O Si O O O O O O Si O O O O O O O Si O O Si O O O O O Hf O O Hf O O O O O Hf Hf Hf O Hf O O O O Hf O O O Hf O O Hf Hf O O O O O O O Hf O O O Hf Hf Hf O O O O O O O O Hf O O O Hf Hf Hf O Hf O Hf O O Hf O O O O Hf Hf Hf O O O O O Dy O O Gd Dy O Gd", "tags": "0101110100101101000010010111110001110000000001010000111101111101111110002112122122111122222122111122112112122111211221212211211212222112112212211111111111", "positions_angstrom": [[8.918, 8.432, 8.358], [4.014, 1.466, 11.908], [9.775, 1.052, 7.124], [8.167, 10.124, 10.192], [9.444, 7.624, 10.726], [5.796, 0.032, 10.918], [4.837, 8.443, 7.956], [10.026, 6.712, 13.11], [6.283, 1.078, 8.572], [0.777, 1.049, 6.537], [6.341, 6.439, 13.963], [5.702, 6.305, 5.528], [0.323, 9.801, 10.163], [4.991, 6.69, 9.975], [7.134, 6.383, 6.4], [0.167, 7.77, 14.325], [3.78, 4.45, 5.273], [2.109, 9.531, 5.412], [1.842, 8.138, 6.253], [5.511, 2.351, 7.926], [6.515, 7.994, 13.866], [2.535, 3.349, 7.226], [4.111, 5.93, 5.923], [7.868, 3.966, 10.369], [6.579, 3.515, 7.703], [-0.007, 1.83, 11.112], [0.56, 0.946, 9.873], [3.713, 5.098, 11.512], [9.916, 6.278, 11.518], [9.36, 9.021, 9.845], [4.159, 5.885, 7.547], [8.142, 3.76, 7.425], [2.794, 3.078, 8.795], [0.767, 2.31, 12.471], [2.18, 4.718, 11.158], [2.279, 10.123, 13.412], [8.94, 2.442, 6.825], [2.239, 0.499, 6.11], [9.228, 8.556, 6.767], [8.087, 7.658, 5.998], [5.133, 6.892, 8.39], [8.111, 5.044, 6.4], [3.501, 2.99, 5.962], [4.367, 2.756, 8.995], [4.866, 2.257, 6.452], [3.355, 0.239, 14.428], [2.849, 6.98, 5.604], [6.341, 4.516, 10.449], [3.508, 9.333, 8.285], [3.264, 0.193, 7.391], [6.653, 6.576, 7.942], [2.259, 8.384, 7.822], [7.668, 5.53, 14.423], [1.159, 8.955, 13.796], [1.853, 3.47, 12.138], [4.152, 10.512, 11.193], [0.204, 7.961, 6.31], [2.215, 4.322, 9.593], [7.605, 2.264, 10.678], [5.909, 5.996, 12.466], [3.206, 9.555, 12.16], [1.346, 0.921, 13.017], [8.663, 4.085, 8.936], [6.972, 0.757, 10.068], [3.581, 9.939, 9.764], [10.165, 3.011, 13.417], [5.234, 5.546, 11.118], [1.906, 1.734, 9.348], [10.184, 0.562, 17.215], [9.102, 10.183, 6.515], [2.8, 1.732, 5.179], [9.939, 0.973, 8.744], [10.326, 8.392, 22.347], [6.716, 8.041, 16.902], [8.84, 3.072, 18.369], [6.825, 3.144, 22.349], [1.618, 10.35, 19.157], [1.578, 4.438, 22.721], [3.325, 1.669, 20.96], [8.577, 5.506, 19.126], [10.324, 9.644, 20.763], [3.325, 3.143, 22.347], [4.738, 1.592, 13.83], [10.249, 9.736, 18.621], [3.377, 5.394, 17.094], [1.638, 6.632, 17.116], [8.576, 1.998, 22.774], [3.325, 6.92, 20.962], [6.826, 6.919, 20.961], [8.574, 9.687, 22.721], [8.576, 5.807, 21.249], [9.341, 8.109, 15.198], [10.326, 6.922, 20.958], [1.574, 1.996, 22.772], [5.075, 1.514, 17.405], [10.335, 5.234, 16.922], [5.129, 5.579, 19.092], [10.426, 4.196, 18.688], [3.326, 8.393, 22.348], [5.075, 1.997, 22.773], [8.552, 8.433, 18.764], [8.354, 3.22, 15.408], [10.325, 1.67, 20.961], [8.635, 0.657, 15.095], [1.056, 6.657, 15.131], [5.076, 7.247, 22.773], [6.373, 4.005, 15.464], [6.824, 9.642, 20.765], [10.324, 4.394, 20.767], [6.725, 2.807, 17.188], [5.045, 6.777, 17.419], [8.509, 1.513, 16.952], [6.827, 8.392, 22.348], [4.737, 2.595, 15.644], [8.865, 4.963, 11.32], [5.071, 4.438, 22.722], [8.572, 4.439, 22.723], [1.554, 5.7, 19.063], [6.826, 1.67, 20.962], [5.144, 10.808, 19.15], [8.578, 7.246, 22.774], [5.075, 0.557, 21.248], [6.768, 10.747, 17.02], [1.584, 3.165, 18.442], [3.325, 4.393, 20.763], [3.222, 4.222, 18.705], [6.965, 4.166, 18.691], [1.574, 0.557, 21.246], [3.602, 10.784, 17.113], [5.075, 5.807, 21.249], [5.075, 9.687, 22.722], [8.574, 0.558, 21.248], [6.825, 4.392, 20.765], [3.18, 7.916, 17.335], [3.419, 9.566, 18.582], [1.573, 9.688, 22.719], [8.429, 0.406, 19.096], [6.793, 5.384, 17.142], [3.326, 9.642, 20.764], [10.326, 3.143, 22.349], [6.825, 9.428, 18.659], [1.574, 5.808, 21.249], [1.574, 7.247, 22.774], [4.785, 3.014, 18.692], [5.31, 5.845, 15.115], [6.221, 3.134, 13.63], [5.126, 8.27, 18.82], [8.68, 6.927, 17.309], [6.278, 0.464, 13.849], [0.955, 5.8, 11.213], [8.068, 1.916, 13.5], [7.326, 9.402, 15.148], [0.35, 8.002, 17.697], [9.757, 4.817, 14.712]]}, "notes_on_the_results": {"known_limit": "Where our DFT code holds a lanthanide's 4f shell in the core, it uses pslibrary's PAW files with an added f projector. That projector was set by agreement with VASP, so a repeat in VASP isn't wholly independent. "}, "run_times": ["melt and quench of 2 cells with the learned potential PET-MAD, 64 runs (154 atoms): 1,922 to 4,210 s each on 4 vCPUs (AMD EPYC, Intel Xeon).", "r²SCAN relaxation in VASP, 128 runs (154 atoms): 624 to 10,352 s each on 16 vCPUs (AMD EPYC, Intel Xeon).", "HSE06 single point in VASP, 4 runs (154 atoms): 999 to 1,909 s each on 16 vCPUs (AMD EPYC, Intel Xeon)."]}